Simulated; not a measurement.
{"formula": "Rb3BaZn2F9", "space_group": "P-3m1", "property": "band gap", "method": {"name": "HSE06, without phonons or spin–orbit coupling, but for the values that name the coupling", "program": "dft"}, "structure": {"cell": {"a": 6.026, "c": 8.152}, "sites": [["Rb", "1a", 0, 0, 0], ["Rb", "2d", "1/3", "2/3", 0.2732], ["Ba", "1b", 0, 0, 0.5], ["Zn", "2d", "1/3", "2/3", 0.8532], ["F", "3e", 0.5, 0, 0], ["F", "6i", 0.1768, 0.8232, 0.7119]], "relaxed_in": "r²SCAN", "starting_structure": "a calculated one from the Alexandria database"}, "values": {"band_gap_eV": 6.68, "gap_type": "indirect", "valence_top_at": "K", "conduction_bottom_at": "Γ", "least_direct_gap_eV": 6.79, "least_direct_gap_at": "Γ", "band_gap_with_spin_orbit_eV": 6.68}, "ground_state": {"method": "r²SCAN", "program": "dft", "energy_above_hull_meV_per_atom": 60, "band_gap_eV": 5.14, "magnetic_order": "none"}, "notes_on_the_results": {"notes": ["Spin–orbit coupling doesn't change the gap in r²SCAN on this structure, and so is taken not to change HSE06's."], "on_the_method": {"known_error": "In our tests on 19 halides to which it gave over 6 eV, HSE06 was 2 eV narrower than the measured gap on average."}}, "run_times": {"this_property": ["HSE06 single point with band energies (15 atoms, 18 k-points, bands at 3 k-points): 24 s on 16 vCPUs (Intel Xeon).", "r²SCAN+SOC single point with band energies (15 atoms, 36 k-points, with a search for the band edges over many further k-points): 20 s on 16 vCPUs (Intel Xeon).", "Together these used 12 vCPU-minutes.", "Of these, the runs added for a study of the band edges with spin–orbit coupling (methods run: r²SCAN+SOC) used 5.3 vCPU-minutes.", "A calculation may also rest on runs that weren't added for it."]}}